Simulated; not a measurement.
{"film": "amorphous In–W oxide (In:W = 5:1)", "defect": "an oxygen vacancy", "series": "Oxygen vacancies in amorphous In–W oxide (In:W = 5:1), from site to site", "method": "Plane-wave PAW DFT in our DFT code, at the one k-point (¼, ¼, ¼) and at the film's own fixed lattice. r²SCAN found the structures, with the middle of a smooth cutoff at 330 eV in the searches and then at 540 eV. HSE06, DD-PBE0 and HISS are single points at those structures, at 510 eV. DD-PBE0 has 1/ε∞ = 0.258 of exact exchange, by the film's calculated ε∞, and HISS is a double range-separated hybrid. An even number of electrons was relaxed without spin, and then tested for a lower magnetic state in r²SCAN, but in the hybrids' single points only at saddles with a narrow gap, and where W has about a fifth or more of r²SCAN's highest filled level. \"HSE06, relaxed\" is no single point, but has each structure converged again in HSE06. At each charge DFT relaxed starting structures about the site, and for a full shell that stayed there a learned potential proposed more. The lowest form at the site was taken, which needn't be the lowest in the cell. Where hops were searched, it then settled, step by step, into any lower minimum that it reaches with its electrons kept, either over less than 0.2 eV or, if that minimum is no hop away, by a way no higher than its lowest hop. Values are for the settled form unless they say otherwise. No search was made for single electrons on one or two W ions, which r²SCAN may not hold. A vacancy lies at that O site of the perfect film which is left over when all O are matched to those by the least movement, so it can move while trapped electrons stay on some of the same metals. An ionised one often settles at another site, and its main level then includes that move. Annealing, which wasn't done, would let an ionised one find lower sites and the glass close up further about it, and so raise its levels. Where no other start held two electrons, some moved metals or an O by 1 to 3 Å to make room for them, and how fast such a form arises is unknown. A formation energy has the Fermi level at the conduction edge, counts O from ½O₂ and H from ½H₂ at rest, and has Kumagai and Oba's correction for a charge's images. A level (q/q′) is the Fermi level at which those charges tie. Levels are counted from the same method's conduction edge in the perfect cell, with its atoms at rest, so a negative one is in the gap and a positive one in the band. That edge is at Γ, from a 2×2×2 mesh. Electrons that spread over more than a quarter of the atoms are the band's, and give no value. Atoms' shares and charges, lengths and harmonic wavenumbers are r²SCAN's. A free energy adds the ideal gas and three modes for each atom that comes or goes, and no other change in the film's vibrations or edges. To see whether the glass itself had relaxed, each full shell's form was undone, with any missing O put back in the best of up to 25 holes. A form one hop away wasn't, and may include such a gain. It's the end of one of the lowest few hops, and others may end lower. A metal counts as bonded to O and to H within 2.65 and 2.45 Å for In and 2.55 and 2.25 Å for W. A bond to O is broken or made if it passes that by 0.15 Å on both sides. Coordinates are in Å from the O, the vacant site, the H or the middle of two H.", "film's_making": "The film is modelled by 6 cubic and periodic cells of 165 atoms, with no surface and no hydrogen of their own. They're fully oxidised (In at +3, W at +6), so no cation dopes them, and they have no carriers. A learned potential cooled each from a melt, at 30 K/ps from 1,900 to 700 K, at no pressure. Its cations began mixed at random, and cells so small can't show whether they would separate. r²SCAN relaxed the cells to zero pressure, though a cube keeps a shear stress, mostly of 1 to 2 GPa, and aged them: it put a vacancy (neutral, and +2) or a proton at each O, or a hydride beside each metal atom, relaxed, undid that and relaxed again, and kept forms that were over 0.04 eV lower with no O–O or metal–metal bond. A wider search can still find lower ones. A sputtered or ALD film isn't made so, and its structure may differ.", "known_errors": "A random sample of defects was repeated, across some tens of amorphous oxides of In or Sn with various other cations. At the same structures, 34 r²SCAN levels differed in VASP by 0.03 eV, and 70 formation energies by 0.05 (root mean squares; 2 and 4% of the gap). From each method's conduction edge, 136 levels lay on average 0.53 eV higher in r²SCAN than in the RPA with G₀W₀'s edge, and 0.38 higher in HSE06 (20 and 14% of G₀W₀'s gap). DD-PBE0's and HISS's differed from the RPA's by 2 and 4% of it (root mean squares), though their gaps are 19 and 23% wider. None of those was a one-electron level, or that of a hydroxyl's own search. The following tests are of the same methods in amorphous In–Ga–Zn oxides, and not in this film. At 34 sites r²SCAN's search was repeated with twice the effort and another seed. Of their 60 forms, 49 kept their energy within 0.05 eV. Seven came out lower, by up to 0.4 eV (about 30% of r²SCAN's gap), and four higher, by up to 0.75. Forms in five compositions were relaxed again in cells eight times as large, in r²SCAN at the lower cutoff and with no new search. Some bare vacancies then gave their electrons to the band, and fell by 0.4 to 1.5 eV (30% of r²SCAN's gap or more), so the small cell can hold forms that a film wouldn't. They were all three neutral ones whose filled level lay within 0.3 eV of the conduction edge, three of 13 from there to 0.7, and seven of nine at +1 within 0.6, but none of 13 deeper forms. With electrons kept at the defect, 39 levels moved by 0.05 eV (root mean square; 4% of that gap), and 81 formation energies by 0.06, but 20 others, in which more than five atoms move over 0.5 Å, by 0.18 (15%). Where the ionised vacancy barely stays at its site, how far it settles depends on the search. ", "lab_check": "Nothing that this method gives for defects in this film has been checked against measurements. Against six measured amorphous oxides with Sn or Mg, HSE06's gaps were on average 31% too narrow, and HISS's and DD-PBE0's 12 and 15% off (root mean squares). What follows is of the same method in oxides of In, Ga and Zn alone. We found no measured thermodynamic level or formation energy of this defect in an amorphous film, so those and their trends with composition are unchecked. In crystalline ZnO, each method makes the vacancy deep, with no stable +1 charge, as is observed. Its filled level's depth there was 32% (1.0 eV) less than its absorption peak's energy in HSE06, which misses our bar of 0.8 eV, and 9 to 11% less in DD-PBE0 and HISS. With no bar set, 53 neutral vacancies' filled levels in amorphous InGaZnO₄ were compared with the mean optical depths of states in two sorts of transistor, which were put down to vacancies only by comparison with DFT. On average HSE06's were 17 and 31% too shallow, DD-PBE0's 36 and 13% too deep, and HISS's within 15%. HSE06's gap of amorphous InGaZnO₄ is 21% under measured ones, and DD-PBE0's and HISS's are 8 to 9% over.", "cell": {"atoms": "In50 W10 O105", "side_Å": 13.16, "film's_density_g/cm³": 6.73}, "site": "cell 4, site 111 (In2W2), an O that was chosen at random, apart from its cell's others, but its defect then led to a lower form of the cell, in which it needn't be a typical one", "that_O_in_the_perfect_film": {"its_metals_(and_how_many_O_each_has)": "In at 2.08 Å (7 O), W at 2.19 Å (6 O), W at 2.32 Å (5 O), In at 2.33 Å (7 O)", "Bader_charge_e": -1.3, "electron's_potential_energy_over_the_mean_at_O_eV": 0.21, "atoms_within_3.5_Å_xyz": "O 0.00 0.00 0.00; In -1.31 -0.82 -1.39; W 1.16 -1.73 0.69; W 0.34 2.19 -0.70; In -1.44 0.56 1.74; O 1.98 1.42 -0.85; O -0.14 -2.57 -0.28; O 2.01 -0.24 1.67; O -0.37 2.46 0.95; O -0.77 1.65 -2.00; O -2.74 0.23 0.06; O 0.05 -1.51 2.33; O 2.52 -1.57 -0.64; O 0.40 -1.38 -2.84; In 2.26 -0.26 -2.28"}, "cell's_gap_eV": {"r²SCAN": 1.91, "HSE06": 2.89, "DD-PBE0": 3.68, "HISS": 3.78, "HSE06, relaxed": 2.94}, "calculated_static_permittivity_in_the_correction": 15.1, "charges": [{"charge": "+2", "starting_structures": "23, of which 23 went to another place or bonding", "has_settled_at_another_O_site": {"its_metals_(and_how_many_O_each_has)": "W at 1.83 Å (6 O), In at 2.35 Å (6 O), In at 2.37 Å (7 O)", "Bader_charge_e": -1.15, "electron's_potential_energy_over_the_mean_at_O_eV": -0.31}, "from_the_chosen_site_Å": 2.58, "film's_change": {"furthest_move": "O by 1.77 Å", "move_over_0.5_Å": "6 O and 1 In", "bonds_broken": "4 In–O", "bonds_made": "6 In–O"}, "atoms_within_3.5_Å_xyz": "O 0.11 1.76 0.22; W 1.50 1.00 1.05; O -2.19 0.09 -0.09; O 1.72 -0.79 1.15; In -1.40 1.62 -1.32; In -1.81 -1.92 0.20; O 0.50 1.16 -2.46; O 0.59 0.86 2.79; O 2.79 1.02 -0.33; O 1.92 -1.20 -2.01; O -1.04 -2.02 2.17; O -0.01 -3.31 0.04; In -1.01 -0.35 3.31; In 1.82 -2.87 -0.79", "formation_energy_eV": {"r²SCAN": 2.89, "HSE06": 3.2, "DD-PBE0": 3.94, "HISS": 4.44, "HSE06, relaxed": 3.28}, "of_which_the_images'_correction_in_r²SCAN_eV": 0.25}, {"charge": "+1", "starting_structures": "4, of which 4 gave electrons to the conduction band", "no_form": "r²SCAN found none here, and the hybrids weren't tried."}, {"charge": "0", "starting_structures": "34, of which 9 gave electrons to the conduction band", "trapped_electrons": {"of_the_highest_filled_level": "In with 3 O has 38% (and gains 1.03 e), W with 5 O has 5% (and gains 0.16 e)", "closest_of_those_metals": "In–W at 3.23 Å, against 3.35 in the perfect film"}, "film's_change": {"furthest_move": "O by 0.63 Å", "move_over_0.5_Å": "3 O", "bonds_broken": "3 In–O", "bonds_made": "3 In–O"}, "atoms_within_3.5_Å_xyz": "In -1.19 -0.69 -1.15; O -0.16 -1.43 1.88; W 1.18 -1.99 0.62; O 1.78 1.42 -0.94; O -0.32 2.30 0.98; O 1.97 -0.32 1.55; In -1.55 0.60 1.97; W 0.33 2.47 -0.71; O -2.69 0.23 0.29; O -0.84 2.01 -1.93; O 2.49 -1.62 -0.71; O 0.18 -3.10 -0.37; In 2.15 -0.31 -2.39", "trapped_electrons'_Kohn–Sham_level_eV": {"r²SCAN": -0.9, "HSE06": -1.42, "DD-PBE0": -2.15, "HISS": -1.9, "HSE06, relaxed": -1.46}, "formation_energy_eV": {"r²SCAN": 3.93, "HSE06": 3.67, "DD-PBE0": 3.7, "HISS": 4.1, "HSE06, relaxed": 3.66}, "a_lower_form_one_hop_away": {"hop": "the vacancy moves", "barrier_in_r²SCAN_eV": 2.73, "formation_energy_eV": {"r²SCAN": 3.42, "HSE06": 3.1, "DD-PBE0": 3.13, "HISS": 3.44, "HSE06, relaxed": 3.08}}}], "level_(+2/0)_from_the_conduction_edge_eV": {"r²SCAN": 0.52, "HSE06": 0.23, "DD-PBE0": -0.12, "HISS": -0.17, "HSE06, relaxed": 0.19}, "that_level_with_the_lower_forms_one_hop_away_eV": {"r²SCAN": 0.27, "HSE06": -0.05, "DD-PBE0": -0.4, "HISS": -0.5, "HSE06, relaxed": -0.1}, "stable_charge_at_the_conduction_edge,_before_any_hop": {"r²SCAN": "+2", "HSE06": "+2", "DD-PBE0": "0", "HISS": "0", "HSE06, relaxed": "+2"}, "those_methods_agree_on_it": false, "repeats": [{"method": "Exact exchange with RPA correlation in our DFT code, on r²SCAN's orbitals, with a screening cutoff of 200 eV and at the same k-point and structures. The program warns of so coarse a mesh, but in one InGaZnO₄ cell a 2×2×2 one moved a level and two barriers by under 0.01 eV (about 1% of a barrier). The gap and the edge are G₀W₀'s, on r²SCAN, with a 2×2×2 mesh and a screening cutoff of 100 eV, and the images' correction is r²SCAN's.", "cell's_gap_eV": 3.13, "level_(+2/0)_from_the_conduction_edge_eV": -0.18}], "notes": ["Adding this defect and undoing it lowered the cell by 1.06 eV in r²SCAN, so the search began again from the lower cell, in which the chosen O may have moved, and all values are counted from that.", "In HSE06 and relaxed HSE06, the other charge is the stable one after that hop."], "note_on_the_runs": "A run of rough relaxations has up to four, with the time of all and the steps of the longest.", "run_times": ["rough r²SCAN relaxations of a search, in our DFT code, 112 runs (164 to 165 atoms): 63 to 3,445 s each on 4 vCPUs (AMD EPYC, AMD EPYC 9755, Intel Xeon).", "relaxations with a learned potential, and not DFT, 3 runs (164 atoms): 3 to 11 s each on one shared H100.", "r²SCAN relaxation and single point, in our DFT code, 5 runs (164 to 165 atoms): 222 to 541 s each on 8 vCPUs (AMD EPYC, Intel Xeon, Intel Xeon 6975P-C).", "single points in HSE06, DD-PBE0, HISS, with the search for lower states, in our DFT code, 3 runs (164 to 165 atoms): 45 to 71 s each on one H100.", "HSE06 relaxation and single point, in our DFT code, 3 runs (164 to 165 atoms): 23 to 34 s each on one H100.", "the molecule O₂ in each method, in our DFT code (2 atoms): 322 s on 8 vCPUs (Intel Xeon).", "r²SCAN force constants by finite differences, in our DFT code (165 atoms): 319 s on 8 vCPUs (Intel Xeon).", "single point with r²SCAN, then GW, in our DFT code (165 atoms): 45 s on one H100.", "single point with r²SCAN, then the RPA, in our DFT code, 2 runs (164 atoms): 320 to 321 s each on one H100.", "single points in r²SCAN, HSE06, DD-PBE0, HISS, with the search for lower states, in our DFT code (165 atoms): 161 s on one H100.", "single points in HSE06, with the search for lower states, in our DFT code (165 atoms): 42 s on one H100."]}